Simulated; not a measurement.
{"material": "amorphous SiO₂/largely crystalline HfO₂ with an oxide layer of Hg, at 3.6×10¹⁴ cations/cm²", "family": "thinner and thicker dipole layers between amorphous silica and largely crystalline hafnia", "design": {"dopant": "Hg", "codopant": null, "share": 50, "cations": 4}, "added_cations_1e14_per_cm2": {"Hg": 3.63}, "method": "Learned potentials made this structure. NEP89 quenched the two films, and PET-MAD relaxed them, and then, with every mass set to 25 u, melted the middle of the stack at 5000 K, held it at 3200 K for 4.5 ps, cooled it to 1400 K in 9 ps and then to 100 K, and relaxed it. r²SCAN at 500 eV (PAW, Γ point, dipole correction) then relaxed it for up to 12 steps, towards 0.12 eV/Å. Atoms tagged 0 stayed where the potentials put them, and those tagged 2 moved as one body. The undoped stacks' and crystalline oxides' values were calculated beforehand in the DFT code, with the same PAW files. A threshold shift is the vacuum step of a blank, which is the same stack with a layer of HfO₂, less this stack's. The blank's layer has as many cations as this one. What HSE06 adds to the blank is taken from a blank with eight. No cell was tested for whether bonds still join the silica to the hafnia.", "check_against_measurements": "At this dose the method failed its check. With La, Al and Y, mean shifts from the blank were 0.165 V off, where predicting no shift gives 0.166, though the three came out in the measured order. From the stack with no layer, which wasn't the check's zero, they were 0.05 V off. The measured values were interpolated or scaled from other doses, and the other elements and quantities are unchecked at this one. No measured shift was compared for Hg.", "limits": "There is no silicon channel, gate metal or fixed charge, and the layer was put at the interface by hand. The potentials have no explicit long-range electrostatics. PET-MAD's energies favour large dipoles more than r²SCAN's do, so it probably exaggerates differences between layers. The slab's free faces can set its gap. The melt's height is fixed by an assumed volume for each oxide, which the added thickness mostly repeats.", "note": "This is one small glass. Its step scatters from glass to glass by 0.6 to 1.2 V, depending on the layer, so only the mean of many is a prediction. A state's shares are as the DFT code divides it among the atoms, and another division would give other shares.", "zero_of_the_shifts": "The blank only adds HfO₂ to HfO₂, which should shift nothing, yet its vacuum step lies 0.21 ± 0.05 V from that of the stack with no layer, for an unknown cause. So the zero of these shifts is unsure by about that much, and those from the blank were mostly more negative than the measured ones.", "threshold_shift_of_all_cells_V": {"mean": -0.625, "standard_error": 0.087, "cells": 96, "mean_from_the_stack_with_no_layer": -0.365}, "r2SCAN": {"vacuum_step_hafnia_less_silica_eV": -0.189, "slab_gap_eV": 1.693, "highest_filled_state_shares": {"O": 0.94, "Si": 0.0, "Hf": 0.05, "Hg": 0.01}, "lowest_empty_state_shares": {"O": 0.48, "Si": 0.03, "Hf": 0.03, "Hg": 0.47}, "threshold_shift_V": -1.544, "largest_force_left_eV_per_angstrom": 0.105, "dopants": {"Hg": {"effective_coordination_number": 2.17, "oxygen_bond_angstrom": 2.032, "share_of_its_oxygens_on_Si": 0.5, "share_of_its_oxygens_on_Hf": 0.62}}, "Si_O_Si_bridges": 44, "oxygens_on_one_Si": 8, "O_O_bonds": 0}, "structure_from_the_learned_potentials": {"cell_angstrom": [10.5, 10.5, 28.0], "elements": "O O O O Si O O Si Si Si O O Si O O O O Si Si O O O O O Si Si O Si O O O O O Si Si Si O Si Si Si Si O O O O O O Si O O O O O O O O O O Si Si Si O O Si O O Si O O O Si O O O O O Hf O O Hf O O O O Hf O O O O O O O Hf O Hf O Hf O O Hf O O Hf Hf Hf Hf O Hf Hf O O Hf O O Hf O O O O O O Hf Hf O Hf O O O O O Hf Hf Hf O O Hf O Hf O O Hf O O O O O O O Hg Hg Hg Hg", "tags": "10110100000110001001000101100101011111111000110110010101111011101001000121111222212212211111221112221112111221121212212121112112121222221221122211111111", "positions_angstrom": [[3.042, 7.24, 9.312], [8.428, 9.501, 7.517], [1.258, 2.696, 9.654], [2.092, 6.814, 14.4], [6.46, 1.243, 6.04], [7.022, 7.112, 12.329], [7.334, 5.438, 5.757], [0.918, 10.482, 6.555], [5.293, 10.36, 8.285], [8.407, 6.592, 6.216], [3.147, 2.494, 6.124], [0.115, 6.133, 12.858], [6.714, 8.346, 11.186], [2.041, 4.934, 6.094], [6.105, 4.55, 8.007], [6.341, 0.931, 7.633], [5.329, 0.119, 9.864], [0.314, 2.493, 8.367], [7.405, 8.448, 8.212], [1.9, 9.612, 10.453], [0.814, 1.424, 7.277], [8.409, 8.034, 5.385], [5.873, 8.886, 7.824], [4.64, 5.331, 10.206], [0.693, 5.272, 6.961], [3.563, 1.111, 12.567], [5.097, 1.486, 12.031], [3.574, 0.929, 6.169], [9.287, 2.164, 8.76], [5.361, 2.794, 9.819], [3.861, 0.274, 7.644], [2.424, 1.516, 11.488], [2.281, 0.068, 5.657], [0.627, 9.369, 9.414], [3.159, 6.095, 15.337], [0.702, 7.363, 13.804], [3.233, 7.478, 11.766], [1.514, 6.739, 9.585], [9.101, 1.241, 10.121], [0.49, 5.002, 11.78], [2.418, 8.923, 11.884], [7.872, 6.982, 7.708], [10.147, 10.115, 5.606], [5.003, 0.852, 5.37], [10.085, 7.735, 14.883], [0.332, 7.825, 9.86], [0.218, 3.897, 7.626], [5.891, 1.465, 10.601], [10.471, 6.046, 17.275], [9.927, 5.966, 6.19], [1.153, 6.205, 8.189], [6.862, 9.65, 12.066], [7.592, 0.254, 5.38], [1.118, 8.591, 12.803], [3.555, 4.084, 8.134], [7.536, 1.388, 10.584], [5.361, 7.837, 10.493], [9.642, 4.526, 10.99], [1.083, 2.322, 11.218], [6.264, 4.364, 6.375], [4.091, 6.871, 10.483], [9.838, 10.309, 9.749], [1.554, 5.596, 10.723], [4.898, 4.13, 9.048], [10.083, 1.711, 11.357], [6.743, 2.852, 5.926], [3.355, 4.049, 6.508], [1.155, 3.582, 12.323], [0.94, 9.397, 7.759], [4.732, 4.597, 5.82], [8.635, 9.6, 5.908], [7.656, 8.438, 9.849], [4.738, 9.57, 20.814], [5.634, 6.449, 18.29], [8.725, 0.844, 19.047], [3.326, 4.356, 18.988], [10.215, 4.085, 16.926], [7.507, 0.824, 22.574], [2.209, 9.568, 20.608], [0.967, 2.571, 22.196], [7.506, 7.826, 22.586], [7.998, 6.762, 16.472], [7.506, 4.319, 22.58], [5.063, 4.324, 22.622], [1.586, 2.826, 14.718], [5.063, 7.818, 22.625], [4.742, 2.573, 20.809], [8.461, 7.853, 18.804], [6.316, 1.075, 18.28], [1.218, 2.665, 16.704], [0.878, 4.147, 18.606], [3.456, 0.727, 19.0], [6.212, 2.571, 22.203], [9.985, 9.57, 20.817], [7.66, 2.562, 18.468], [5.66, 0.644, 15.46], [4.711, 0.53, 17.158], [5.065, 0.823, 22.625], [7.458, 6.079, 20.625], [6.21, 9.57, 22.206], [3.396, 9.481, 16.961], [3.311, 7.81, 18.995], [10.357, 0.766, 16.661], [0.961, 6.071, 22.199], [2.367, 2.59, 18.476], [1.984, 9.566, 18.451], [3.725, 2.253, 16.98], [3.624, 7.821, 21.094], [6.206, 6.072, 22.206], [8.773, 9.802, 16.871], [0.414, 1.242, 14.817], [8.871, 7.822, 21.107], [0.787, 9.448, 16.697], [7.456, 9.572, 20.621], [7.469, 5.995, 18.34], [4.74, 6.073, 20.806], [10.319, 4.325, 22.627], [8.662, 4.367, 18.932], [2.26, 7.824, 22.572], [0.973, 0.859, 18.386], [9.987, 6.074, 20.813], [1.705, 6.022, 18.606], [7.541, 9.767, 18.467], [3.212, 1.866, 13.909], [3.626, 4.322, 21.091], [2.749, 6.358, 16.909], [6.681, 4.102, 17.48], [2.213, 2.573, 20.608], [5.892, 9.137, 17.55], [2.26, 4.318, 22.565], [4.483, 7.707, 17.332], [3.628, 0.821, 21.091], [8.874, 4.323, 21.106], [10.32, 0.822, 22.625], [9.989, 2.575, 20.813], [0.965, 9.568, 22.198], [0.753, 7.907, 18.668], [8.877, 0.822, 21.103], [2.26, 0.819, 22.562], [4.61, 6.854, 15.4], [9.917, 7.977, 16.977], [2.21, 6.077, 20.612], [10.318, 7.819, 22.63], [7.462, 2.577, 20.619], [8.999, 2.42, 16.948], [3.451, 9.971, 12.587], [3.24, 4.487, 15.09], [0.2, 4.244, 15.018], [8.216, 5.719, 11.558], [4.948, 4.073, 16.392], [7.422, 7.05, 14.548], [6.285, 10.277, 13.863]]}, "structure_after_r2SCAN": {"cell_angstrom": [10.5, 10.5, 28.0], "elements": "O O O O Si O O Si Si Si O O Si O O O O Si Si O O O O O Si Si O Si O O O O O Si Si Si O Si Si Si Si O O O O O O Si O O O O O O O O O O Si Si Si O O Si O O Si O O O Si O O O O O Hf O O Hf O O O O Hf O O O O O O O Hf O Hf O Hf O O Hf O O Hf Hf Hf Hf O Hf Hf O O Hf O O Hf O O O O O O Hf Hf O Hf O O O O O Hf Hf Hf O O Hf O Hf O O Hf O O O O O O O Hg Hg Hg Hg", "tags": "10110100000110001001000101100101011111111000110110010101111011101001000121111222212212211111221112221112111221121212212121112112121222221221122211111111", "positions_angstrom": [[3.163, 7.25, 9.204], [8.428, 9.501, 7.517], [1.282, 2.652, 9.639], [2.286, 6.872, 14.2], [6.46, 1.243, 6.04], [7.235, 7.155, 12.297], [7.334, 5.438, 5.757], [0.918, 10.482, 6.555], [5.293, 10.36, 8.285], [8.407, 6.592, 6.216], [3.147, 2.494, 6.124], [0.221, 6.213, 12.736], [6.808, 8.361, 11.182], [2.041, 4.934, 6.094], [6.105, 4.55, 8.007], [6.341, 0.931, 7.633], [5.344, 0.113, 9.859], [0.314, 2.493, 8.367], [7.405, 8.448, 8.212], [2.016, 9.686, 10.366], [0.814, 1.424, 7.277], [8.409, 8.034, 5.385], [5.873, 8.886, 7.824], [4.666, 5.317, 10.196], [0.693, 5.272, 6.961], [3.65, 1.149, 12.546], [5.169, 1.536, 11.993], [3.574, 0.929, 6.169], [9.287, 2.164, 8.76], [5.378, 2.779, 9.772], [3.861, 0.274, 7.644], [2.452, 1.536, 11.52], [2.281, 0.068, 5.657], [0.696, 9.396, 9.415], [3.417, 6.264, 15.151], [0.867, 7.422, 13.683], [3.319, 7.554, 11.656], [1.638, 6.768, 9.536], [9.138, 1.244, 10.127], [0.627, 5.061, 11.691], [2.529, 9.0, 11.8], [7.872, 6.982, 7.708], [10.147, 10.115, 5.606], [5.003, 0.852, 5.37], [10.297, 7.828, 14.784], [0.466, 7.848, 9.879], [0.218, 3.897, 7.626], [5.929, 1.467, 10.565], [10.749, 6.246, 17.175], [9.927, 5.966, 6.19], [1.153, 6.205, 8.189], [6.873, 9.674, 12.042], [7.592, 0.254, 5.38], [1.218, 8.674, 12.689], [3.555, 4.084, 8.134], [7.568, 1.378, 10.563], [5.504, 7.756, 10.473], [9.821, 4.614, 10.81], [1.116, 2.337, 11.223], [6.264, 4.364, 6.375], [4.173, 6.882, 10.421], [9.905, 10.324, 9.77], [1.744, 5.622, 10.671], [4.898, 4.13, 9.048], [10.1, 1.756, 11.361], [6.743, 2.852, 5.926], [3.355, 4.049, 6.508], [1.226, 3.636, 12.266], [0.94, 9.397, 7.759], [4.732, 4.597, 5.82], [8.635, 9.6, 5.908], [7.724, 8.487, 9.828], [5.078, 9.76, 20.625], [5.919, 6.672, 18.064], [9.028, 1.03, 18.829], [3.688, 4.52, 18.78], [10.467, 4.283, 16.876], [7.847, 1.014, 22.384], [2.549, 9.758, 20.419], [1.307, 2.76, 22.007], [7.846, 8.016, 22.396], [8.272, 6.923, 16.327], [7.846, 4.509, 22.391], [5.403, 4.514, 22.433], [1.83, 2.982, 14.692], [5.403, 8.008, 22.436], [5.082, 2.762, 20.62], [8.746, 8.043, 18.619], [6.571, 1.252, 18.167], [1.419, 2.819, 16.641], [1.21, 4.364, 18.489], [3.784, 0.927, 18.805], [6.552, 2.761, 22.013], [10.325, 9.76, 20.628], [7.916, 2.74, 18.298], [6.093, 1.049, 15.363], [4.99, 0.742, 16.987], [5.405, 1.013, 22.436], [7.798, 6.269, 20.436], [6.55, 9.76, 22.017], [3.684, 9.7, 16.745], [3.628, 8.008, 18.785], [10.587, 0.953, 16.584], [1.301, 6.261, 22.009], [2.675, 2.79, 18.315], [2.288, 9.759, 18.272], [3.934, 2.42, 16.73], [3.964, 8.011, 20.904], [6.546, 6.262, 22.017], [9.026, 9.975, 16.7], [0.622, 1.436, 14.721], [9.211, 8.012, 20.918], [1.05, 9.644, 16.55], [7.796, 9.762, 20.432], [7.734, 6.182, 18.2], [5.081, 6.263, 20.617], [10.659, 4.514, 22.438], [8.982, 4.544, 18.718], [2.6, 8.014, 22.383], [1.266, 1.025, 18.279], [10.327, 6.264, 20.624], [2.008, 6.248, 18.44], [7.799, 9.959, 18.294], [3.403, 1.92, 13.891], [3.967, 4.512, 20.901], [3.018, 6.568, 16.713], [6.926, 4.297, 17.361], [2.553, 2.763, 20.419], [6.177, 9.349, 17.303], [2.6, 4.508, 22.376], [4.767, 7.918, 17.1], [3.968, 1.011, 20.902], [9.214, 4.513, 20.916], [10.66, 1.012, 22.436], [10.329, 2.764, 20.624], [1.305, 9.758, 22.008], [1.053, 8.114, 18.53], [9.217, 1.012, 20.913], [2.6, 1.009, 22.372], [4.837, 7.08, 15.153], [10.191, 8.169, 16.859], [2.55, 6.267, 20.423], [10.658, 8.009, 22.44], [7.802, 2.767, 20.43], [9.23, 2.624, 16.768], [3.564, 10.014, 12.534], [3.542, 4.653, 14.94], [0.486, 4.437, 14.962], [8.362, 5.759, 11.416], [5.224, 4.249, 16.241], [7.689, 7.135, 14.428], [6.511, 10.479, 13.826]]}, "run_times": ["melt and quench of 2 cells with the learned potential PET-MAD, 64 runs (152 atoms): 1,968 to 5,319 s each on 4 vCPUs (AMD EPYC, Intel Xeon).", "r²SCAN relaxation, 122 runs (152 atoms): 125 to 1,780 s each on 16 vCPUs (AMD EPYC, Intel Xeon).", "HSE06 single point, 4 runs (152 atoms): 335 to 426 s each on 16 vCPUs (AMD EPYC)."]}